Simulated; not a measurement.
{"formula": "Mg2SnGeN4", "space_group": "Pmn2_1", "property": "piezoelectric response", "method": {"name": "r²SCAN, from the Berry phases and stresses of strained cells, the Born charges and the vibrations at Γ, at 0 K", "program": "dft", "known_error": "In our tests of r²SCAN on three crystals like wurtzite, d₃₃ was 2 to 20% from the measured one, and a soft crystal's coefficients, or those whose electrons' and atoms' parts largely cancel, can be much further off."}, "notes": ["The coefficients are the independent ones of one domain, in Voigt's notation, with x along a and y in the plane of a and b. e is for a held strain, and d for a free crystal.", "The values leave out spin–orbit coupling.", "The remaining notes are on the crystal's structure and ground state.", "The gap in r²SCAN is typically 20 to 30% too narrow, by our tests."], "structure": {"cell": {"a": 6.532, "b": 5.856, "c": 5.329}, "sites": [["Mg", "4b", 0.249, 0.1658, 0], ["Sn", "2a", 0, 0.3462, 0.4962], ["Ge", "2a", 0, 0.6665, 0.9935], ["N", "2a", 0, 0.364, 0.1066], ["N", "2a", 0, 0.6693, 0.6445], ["N", "4b", 0.2337, 0.824, 0.1063]], "relaxed_in": "r²SCAN", "starting_structure": "a calculated one from the Alexandria database"}, "values": {"largest_longitudinal_e_C_per_m2": 1.28, "largest_longitudinal_d_pC_per_N": 7.0, "largest_shear_d_pC_per_N": 9.5, "size_of_hydrostatic_d_pC_per_N": 0.7, "largest_longitudinal_g_mV_m_per_N": 69.5, "largest_thickness_coupling_k2_percent": 6.7, "largest_shear_thickness_coupling_k2_percent": 8.4, "largest_clamped_film_e31f_C_per_m2": 1.09, "largest_harvesting_figure_GPa": 12.5, "e_C_per_m2": {"e15": 0.42, "e24": 0.34, "e31": 0.5, "e32": 0.64, "e33": -1.28}, "d_pC_per_N": {"d15": 6.1, "d24": 4.4, "d31": 2.3, "d32": 4.1, "d33": -7.0}, "elastic_constants_GPa": {"C11": 292, "C12": 94.3, "C13": 77.6, "C22": 260, "C23": 90.2, "C33": 260, "C44": 77.5, "C55": 68.3, "C66": 63.8}}, "ground_state": {"method": "r²SCAN", "program": "dft", "energy_above_hull_meV_per_atom": 19, "magnetic_order": "none"}, "notes_on_the_results": {"notes": ["The longitudinal e is largest in size along c, at −1.28 C/m². Of that, +0.48 comes from the electrons with the atoms held, and −1.76 from the atoms' shifts.", "A plate's most nearly longitudinal thickness vibration has a coupling k² of up to 6.7%, with the plate's normal along c. Along it, the static permittivity with the cell held is 9.9, and the stiffness against stretching is 260 GPa. A shear thickness vibration's k² is up to 8.4%, with the normal along (x, y, z) = (0.00, 0.57, 0.82). Its motion is along (x, y, z) = (0.00, 0.84, −0.54), with an e of 0.80 C/m² in size and a stiffness at zero field of 84.1 GPa. The static permittivity along that normal is 9.3.", "In a film that its substrate holds in the plane, the transverse coefficient e₃₁,f, which is the charge on its faces for a stretch in the plane, is up to 1.09 C/m² in size, with the film's normal along c. With that normal, e₃₁,f is +1.09 C/m² for a stretch along (x, y, z) = (0.00, 1.00, 0.00), against +0.88 for one across that. Of the +1.09, −0.51 comes from the electrons with the atoms held, and +1.60 from the atoms' shifts, to which the vibration at 482 cm⁻¹ (72% N and 25% Mg, by kinetic energy) gives +0.91. The harvesting figure e₃₁,f²/ε is up to 12.5 GPa, with the normal along c, where the film's relative permittivity is 10.7.", "In size, the largest longitudinal d is 7.0 pC/N, along c. The largest voltage coefficient g of a plate with electrodes on its faces, which is d over the free crystal's permittivity, both along its normal, is 69.5 mV m/N, along c. The largest shear coefficient of any cut is 9.5 pC/N in size, with the field along (x, y, z) = (0.00, 0.53, 0.85), and the shear in a plane that contains the field. The hydrostatic coefficient, which is the polarisation that an equal pressure on all sides gives, is 0.7 pC/N in size. For a field along the polar axis, in whichever sense gives the larger result, the least of the three principal strain coefficients is −4.1 pC/N."]}, "run_times": {"this_property": ["r²SCAN DFPT Γ-point phonons, permittivity and Born charges with their ground state (16 atoms, 72 k-points, further k-points of its own for the field's response): 74 s on 16 vCPUs (AMD EPYC).", "r²SCAN single point with Berry-phase polarisation (16 atoms, 210 k-points): 48 s on 4 vCPUs (AMD EPYC).", "r²SCAN single point with Berry-phase polarisation, 6 runs (16 atoms, 210 k-points): 29 to 33 s each on 16 vCPUs (AMD EPYC), summing to 3.1 min.", "Together these used 73 vCPU-minutes."]}}